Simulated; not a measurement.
{"property": "adsorption energy", "adsorbate": "BF3", "adsorbate_name": "boron trifluoride", "adsorbate_formula": "BF3", "surface": "Ir(111), with a quarter layer of O in fcc hollows (2×2)", "series": ["Adsorption of compounds of B on Ir(111), with a quarter layer of O in fcc hollows (2×2), changing the ligands", "Adsorption of the compounds MF3 on Ir(111), with a quarter layer of O in fcc hollows (2×2), changing the central atom M", "Adsorption of BF3 on metals with adsorbed O, changing the metal, with its usual cover of O"], "definition": "The energy of the slab with one adsorbate, less those of the relaxed clean slab and the free adsorbate, so that a negative one means binding. It has no zero-point, thermal or spin–orbit term.", "method": "Plane-wave PAW DFT, with a dipole correction and Gaussian smearing of 0.2 eV, extrapolated to none. r²SCAN+rVV10 relaxed the slabs at a cutoff of 570 eV with a shifted 2×2 mesh, and their energies are single points with a shifted 3×3 mesh. rev-vdW-DF2 and vdW-DF2 each relaxed the lowest structure and its references again, with no search of its own (so a looser form may be lower in it) and with the slab scaled to its own lattice, at 510 eV (570 for vdW-DF2). The free adsorbate is in a box, at Γ with 0.01 eV of smearing. The DFT code's cutoffs are the middle of a smooth edge, and its single points have its search for lower electronic states. The slab's runs have no spin.", "slab": "The slab was cut from the bulk crystal, with 4 atomic layers. The lowest 2 are held at the bulk's places. Its cell has 64 Ir and 4 O, and one adsorbate on one side, which is 0.98 per nm².", "search": "The learned potential PET-MAD with D3 and another learned potential proposed poses from 208 starts and 48 further moves. DFT took a few steps in 11 trials, and went on to relax 5. The search was for the whole molecule, and didn't look for its reactions, whose products may lie much lower. Whichever whole structure was lowest was relaxed further, with a tolerance of 0.005 eV/Å. DFT also started from the structure that was found for BCl3 on the same slab, with F in place of Cl. Starts were put in contact, so a barrier may lie between the gas and a structure here.", "known_errors": "This sort of face wasn't checked against measurements. On others r²SCAN+rVV10 mostly bound small adsorbates too strongly, with mean errors of 23% for atoms, radicals and CO on bare metals, 31% for other molecules there and 41% on bare conducting compounds. Against the RPA on its own structures, on Cu, Ru, Mo and TiN, r²SCAN+rVV10 bound molecules more strongly by 0.42 eV on average (44%, in 38 cases), and atoms and radicals by 0.45 eV (12%, in 17). rev-vdW-DF2 did so by 21% and 13%. In 70 random cases, two searches that were at least as thorough as this one differed by over 0.05 eV in five (by up to 1.2 eV, or about 50%), and in a sixth only one of them found a minimum with the molecule whole. So a lower structure is missed in a few per cent or more. In 25 cases, 1.3 to 2 times the area moved the energy by 0.02 eV on average (1%), and 0.19 at most. On ten metallic faces two more held layers moved CO's and O's energies by 0.06 eV on average (2%), and by 0.13 at most. ", "adsorption_energy_eV": {"r²SCAN+rVV10": -0.58, "rev-vdW-DF2": -0.29, "vdW-DF2": 0.04}, "agreement": "The functionals disagree on the sign, which is negative only in r²SCAN+rVV10 and rev-vdW-DF2. They span 0.62 eV, or 107% of r²SCAN+rVV10's value.", "in_r²SCAN+rVV10": {"geometry": {"about": "A bond here is a distance within 0.4 Å of the sum of two covalent radii, or 0.3 Å with H.", "binding": "Its B is bonded to 1 O of the surface; 2 of its F are each bonded to 1 Ir of the surface. Within the slab 2 Ir–O bonds opened.", "bonds_to_the_surface": {"adsorbate B (which had bonds to 3 F) to surface O (which had bonds to 3 Ir)": {"ang": [1.4], "bond_index_ICOBI": [0.95]}, "adsorbate F (which had bonds to 1 B) to surface Ir": {"ang": [2.14], "bond_index_ICOBI": [0.21]}, "adsorbate F (which had bonds to 1 B) to surface Ir (which had 1 O among its neighbours)": {"ang": [2.18], "bond_index_ICOBI": [0.18]}}, "height_of_its_lowest_F_over_the_outermost_O_ang": 0.68, "its_most_changed_bonds_free_and_adsorbed_ang": {"B–F": [[1.311, 1.505], [1.311, 1.489], [1.311, 1.335]]}, "angles_free_and_adsorbed_deg": {"at its bonded B": [[120.0, 120.0, 120.0], [101.6, 108.1, 108.7]]}, "largest_move_in_the_slab_but_for_H_ang": {"O": 1.68}, "shortest_distance_to_its_periodic_images_ang": 8.52}, "parts_of_the_energy_eV": {"straining_the_slab": 1.8, "straining_the_adsorbate": 2.99, "joining_the_two_in_those_shapes": -5.37}, "rVV10's_term_within_the_whole_eV": -0.3, "bader_charges_e": {"net_on_the_adsorbate's_atoms": 0.12, "at_its_closest_bonds_before_and_after": {"adsorbate B (which had bonds to 3 F)": [2.51, 2.49], "surface O (which had bonds to 3 Ir)": [-0.83, -1.22], "surface Ir": [-0.06, 0.17], "adsorbate F (which had bonds to 1 B)": [-0.84, -0.76]}}, "dipole_of_the_free_adsorbate_debye": 0.0, "work_function_clean_and_covered_eV": [5.76, 6.61], "d_band_centre_of_the_clean_site_from_the_fermi_level_eV": {"Ir": -2.27}, "vibrations": {"about": "Harmonic and unscaled. The slab is fixed but for atoms bonded to the adsorbate (unless 6.5 or more times as heavy as their partner), so some modes are partly the slab's. The zero-point change is with all of it fixed. The adsorbed list has only modes with over 12% of their kinetic energy on the adsorbate. Modes against the surface are rough, and those under 100 cm⁻¹ aren't listed.", "free_per_cm": [1465, 1461, 886, 684, 477, 476], "adsorbed_per_cm": [1291, 976, 741, 699, 561, 531, 473, 397, 372, 301, 213, 187, 124, 112], "change_of_zero_point_energy_on_adsorption_eV": 0.02}, "other_relaxed_structures": [{"binding": "Its B is bonded to 1 O of the surface; 1 of its F is bonded to 1 Ir of the surface. Within the slab 1 Ir–O bond opened.", "closest_bonds": ["adsorbate B (which had bonds to 3 F) to surface O (which had bonds to 3 Ir), 1.50 Å", "adsorbate F (which had bonds to 1 B) to surface Ir, 2.13 Å"], "energy_from_the_same_zero_eV": -0.51}, {"binding": "Its B is bonded to 1 O of the surface.", "closest_bonds": ["adsorbate B (which had bonds to 3 F) to surface O (which had bonds to 3 Ir), 1.71 Å"], "energy_from_the_same_zero_eV": -0.48}], "structure": {"about": "In Å, from the slab's nearest atom, with z along the outward normal.", "cell_ang": [[10.844, 0.0, 0.0], [-5.422, 9.391, 0.0], [0.0, 0.0, 25.0]], "adsorbate": ["B -1.08 0.62 0.64", "F -2.38 0.04 0.16", "F -1.21 2.04 0.19", "F -1.08 0.60 1.97"], "nearest_atoms_of_the_slab": ["O 0.00 0.00 0.00", "Ir -2.59 -0.06 -1.97", "Ir -1.24 2.32 -1.97", "Ir 0.14 -0.07 -1.94", "O -2.61 -3.18 -0.69", "O -5.30 1.49 -0.70", "Ir -1.20 -2.43 -1.94", "Ir -3.93 2.34 -1.94", "Ir 1.51 2.31 -2.01", "Ir -4.01 -2.38 -1.91", "Ir -2.60 4.60 -1.92", "Ir -5.32 -0.13 -1.92", "Ir 0.13 4.61 -1.99"]}}, "as_the_other_functionals_relaxed_it": {"rev-vdW-DF2": {"lattice_longer_by_percent": 0.6, "bond_from_its_B_to_O_ang": 1.42}, "vdW-DF2": {"lattice_longer_by_percent": 4.0, "bond_from_its_B_to_O_ang": 1.42}}, "orbital_levels_from_the_vacuum_eV": {"about": "An empty level within 1.2 eV of the vacuum is left out.", "r²SCAN+rVV10": {"free_adsorbate": {"highest_filled": -10.54}}}, "runs_below": "They are those on the slab with its adsorbate, and any that ran out of memory. The references' had like inputs, and are left out with their warnings. The first steps were stopped after six on purpose, which the DFT code can call a failure.", "run_times": ["relaxations with a learned potential, and not DFT (72 atoms): 32 s on one shared H100.", "search for poses with the learned potential PET-MAD-S 1.6.0 and D3 (72 atoms): 930 s on 16 vCPUs (Intel Xeon).", "r²SCAN+rVV10 first steps from several poses in the DFT code, 3 runs (72 atoms): 636 to 2,805 s each on 8 vCPUs (AMD EPYC, Intel Xeon).", "r²SCAN+rVV10 relaxation, 4 runs (72 atoms): 139 to 633 s each on 8 vCPUs (AMD EPYC 9755, Intel Xeon).", "r²SCAN+rVV10 forces at displaced structures, for vibrations, in the DFT code (72 atoms): 3,268 s on 8 vCPUs (AMD EPYC 9755).", "r²SCAN+rVV10 single point, 3 runs (72 atoms): 597 to 1,357 s each on 8 vCPUs (AMD EPYC 9755, Intel Xeon).", "rev-vdW-DF2 relaxation (72 atoms): 214 s on 8 vCPUs (AMD EPYC 9755).", "rev-vdW-DF2 single point (72 atoms): 214 s on 8 vCPUs (AMD EPYC 9755).", "vdW-DF2 relaxation (72 atoms): 318 s on 8 vCPUs (AMD EPYC 9755).", "vdW-DF2 single point (72 atoms): 203 s on 8 vCPUs (AMD EPYC 9755)."]}